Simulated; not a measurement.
{"material": "bilayer InTeI", "family": "bilayers of layered halides, oxides and other crystals", "design": {"layer": "InTeI"}, "joint": "bilayer InTeI", "method": "Two layers in vacuum, at 0 K, with their atoms and lattice relaxed in r²SCAN+rVV10 (PAW, 500 eV, and 700 eV for the lattice). They are also pressed up to 1.2 Å closer and relaxed again, and the lower minimum is kept. Stiffnesses are those between the layers' centres of mass, with each plane of atoms free to move as a whole, and that for shear is the mean of two directions. The parted layers keep the joint's lattice. Where a crystal has two unlike gaps that alternate, only one is calculated. Band gaps are found on a k-mesh, where any spin–orbit shift is r²SCAN's, and any shift to HSE06 is interpolated from a mesh that may be coarser. Energies and forces have no spin–orbit coupling or dipole correction. No other stacking, magnetic order or charge-density wave is sought.", "check_against_measurements": {"summary": "The gap was compared with those of 43 bulk crystals (Crystallography Open Database), 36 of them with halogens outermost. On the 40 that gave a value it was 0.02 Å too wide on average, and 0.11 Å off in a change between two of them, against 1.0 Å for predicting none. Only three had gaps under 2 Å, which came out about 0.16 Å too narrow, and without them the error is 0.09 Å against 0.46. All but one had at most 8 atoms in a layer's cell, as only half of the list does. The comparison leaves out hydroxides, which are unchecked, and five layers with pnictogens outermost that had been compared earlier, one of which was 1.1 Å wider than its bulk crystal. The stiffnesses were compared with 13 crystals' each, nearly all from a bulk crystal's elastic constants or vibrations, which needn't be a bilayer's. A change in the shear stiffness was off by a factor of 2.3, against 2.7 for predicting none, and one in the normal stiffness by a factor of 2.6, which is no better than predicting none. Without that same pnictogen the factors are 1.5 and 1.9. The work of separation is unchecked.", "properties": {"gap between the layers": {"bar": "met", "least_change_taken_as_resolved": "0.35 Å"}}, "failed": {"normal stiffness": "an error in a change of 0.96 in the logarithm, against a bar of 0.25 and 0.88 for predicting no change"}}, "start": "The layers began as they lie in a measured crystal, of space group 14 (the Crystallography Open Database's entry 1525202; Sawitzki et al., Materials Research Bulletin 15, 753, 1980). Their gap began at 2.30 Å. Once relaxed, they were pressed 1.2 Å closer and relaxed again, which led to the same energy, within 0.002 J/m².", "spins": "The calculation has no spin polarisation.", "k_mesh": [7, 7], "values": {"normal_stiffness_GPa_per_nm": 27.7, "breathing_mode_per_cm": 20.9, "breathing_mode_share_of_rigid_motion": 0.86, "shear_stiffness_GPa_per_nm": 8.9, "shear_modes_per_cm": [7.7, 13.1], "gap_between_outermost_nuclei_angstrom": 2.39, "nearest_atoms": "Te–I", "nearest_distance_angstrom": 4.06, "work_of_separation_J_per_m2": 0.2, "rigid_pull_angstrom_and_J_per_m2": [[-0.36, 0.0279], [-0.18, 0.006], [0.0, 0.0], [0.18, 0.0044], [0.36, 0.0152], [0.54, 0.0294], [0.72, 0.0451], [0.9, 0.0611], [1.08, 0.0764]], "one_layer_as_it_lies_in_the_joint": {"method": "HSE06 plus r²SCAN's spin–orbit shift", "band_gap_eV": 2.6}, "bilayer": {"method": "HSE06 plus r²SCAN's spin–orbit shift", "band_gap_eV": 2.37}}, "structure_before_relaxing": {"lattice_angstrom": [[7.731, 0.0, 0.0], [0.0, 8.407, 0.0], [0.0, 0.0, 27.0]], "symbols": ["In", "I", "Te", "Te", "Te", "In", "In", "In", "I", "Te", "I", "I", "In", "I", "Te", "Te", "Te", "In", "In", "In", "I", "Te", "I", "I"], "positions_angstrom": [[6.219, 5.27, 10.175], [4.741, 4.566, 12.349], [1.094, 5.447, 11.25], [4.959, 7.163, 8.556], [6.637, 2.96, 8.556], [2.353, 7.34, 9.631], [1.512, 3.137, 9.631], [5.378, 1.067, 10.175], [0.876, 8.044, 7.457], [2.772, 1.244, 11.25], [2.99, 3.841, 7.457], [6.855, 0.363, 12.349], [6.219, 0.534, 17.369], [4.741, 8.236, 19.543], [1.094, 0.711, 18.444], [4.959, 2.426, 15.75], [6.637, 6.63, 15.75], [2.353, 2.603, 16.825], [1.512, 6.807, 16.825], [5.378, 4.737, 17.369], [0.876, 3.308, 14.651], [2.772, 4.914, 18.444], [2.99, 7.511, 14.651], [6.855, 4.033, 19.543]], "layer": [0, 0, 0, 0, 0, 0, 0, 0, 0, 0, 0, 0, 1, 1, 1, 1, 1, 1, 1, 1, 1, 1, 1, 1]}, "structure": {"lattice_angstrom": [[7.7676, 0.0, 0.0], [0.0, 8.3493, 0.0], [0.0, 0.0, 27.0]], "symbols": ["In", "I", "Te", "Te", "Te", "In", "In", "In", "I", "Te", "I", "I", "In", "I", "Te", "Te", "Te", "In", "In", "In", "I", "Te", "I", "I"], "positions_angstrom": [[6.266, 5.251, 10.133], [4.747, 4.572, 12.305], [1.09, 5.403, 11.266], [4.949, 7.115, 8.51], [6.702, 2.94, 8.51], [2.351, 7.282, 9.625], [1.532, 3.108, 9.625], [5.385, 1.076, 10.133], [0.817, 7.863, 7.445], [2.794, 1.228, 11.266], [3.067, 3.689, 7.445], [6.905, 0.398, 12.305], [6.235, 0.537, 17.375], [4.7, 8.306, 19.555], [1.066, 0.705, 18.49], [4.974, 2.417, 15.734], [6.678, 6.591, 15.734], [2.382, 2.569, 16.867], [1.502, 6.743, 16.867], [5.416, 4.712, 17.375], [0.863, 3.247, 14.695], [2.818, 4.88, 18.49], [3.021, 7.422, 14.695], [6.951, 4.131, 19.555]], "layer": [0, 0, 0, 0, 0, 0, 0, 0, 0, 0, 0, 0, 1, 1, 1, 1, 1, 1, 1, 1, 1, 1, 1, 1]}, "run_times": ["r²SCAN+rVV10 relaxation of the lattice in the DFT code, 2 runs (24 atoms): 725 to 854 s each on 16 vCPUs (AMD EPYC, Intel Xeon).", "r²SCAN+rVV10 relaxation, 3 runs (12 to 24 atoms): 73 to 132 s each on 16 vCPUs (AMD EPYC, Intel Xeon).", "r²SCAN+rVV10 single points, 13 runs (24 atoms): 154 to 1,134 s each on 16 vCPUs (AMD EPYC, Intel Xeon).", "r²SCAN+rVV10 band edges, 4 runs (12 to 24 atoms): 18 to 46 s each on 16 vCPUs (AMD EPYC).", "r²SCAN spin–orbit band edges (12 atoms): 317 s on 16 vCPUs (AMD EPYC).", "HSE06 band edges, 2 runs (12 to 24 atoms): 305 to 897 s each on 16 vCPUs (AMD EPYC).", "r²SCAN spin–orbit band edges (24 atoms): 275 s on 60 vCPUs (AMD EPYC)."]}